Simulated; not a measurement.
{"formula": "NbRu3Ga2", "space_group": "P4/mmm", "property": "optical response and colour of a metal", "method": {"name": "r²SCAN", "program": "dft", "known_error": "In our tests on 21 metals, its reflectance near 633 nm missed the measured one by 4 percentage points in the median, but by 19 to 28 in copper, TiN and AuAl₂, and in an earlier test by 38 in VN."}, "notes": ["The spectrum is that of independent particles, without local fields or spin–orbit coupling. The free electrons' damping isn't calculated, but taken as 0.1 eV. The transitions between bands are smeared by 0.1 eV, and their lifetimes, which would smooth peaks and dips, are left out.", "A reflectance is a flat surface's at normal incidence, and the colour is that of its mirror reflection in daylight. They and ε are means over polarisations. The film is free-standing and has that mean ε, and the sunlight is AM1.5G. The sphere is far smaller than the wavelength, and a value for a range is a mean over photon energy.", "The lowest plasmon is taken as the first energy at which ε₁ rises through zero with an ε₂ under 2, or under 5 if that zero is sharp. The strongest peak of energy loss can lie far higher. Over 8 eV ε₁ often grazes zero, so the plasmon can be many eV wide, and another zero could have counted. Its energy hasn't been tested against measurement."], "structure": {"cell": {"a": 3.097, "c": 8.954}, "sites": [["Nb", "1a", 0, 0, 0], ["Ru", "1d", 0.5, 0.5, 0.5], ["Ru", "2h", 0.5, 0.5, 0.1706], ["Ga", "2g", 0, 0, 0.3419]], "relaxed_in": "r²SCAN", "starting_structure": "a calculated one from the Alexandria database"}, "values": {"unscreened_plasma_energy_of_free_electrons_eV": 4.57, "least_unscreened_plasma_energy_over_polarisations_eV": 4.04, "polarisation_of_plasmon_and_onset": "across c", "lowest_plasmon_eV": 21.47, "interband_onset_eV": null, "reflectance_percent": {"450 nm": 54, "550 nm": 53, "633 nm": 53, "650 nm": 53}, "permittivity_at_633_nm": {"ε1": 16, "ε2": 25}, "interband_ε2": {"0.5 eV": 24, "0.75 eV": 12, "1 eV": 13, "1.25 eV": 11, "1.5 eV": 17, "2 eV": 25, "3 eV": 25, "5 eV": 14}, "colour_CIELAB": {"L*": 78, "a*": 0, "b*": -1, "C*": 1}, "sunlight_absorbed_by_an_opaque_piece_percent": 47, "daylight_through_a_10_nm_film_percent": 16, "width_of_hyperbolic_range_eV": 0.0, "absorption_of_a_small_sphere_in_water_um2_per_um3": {"400 to 700 nm": 8.1, "700 to 1350 nm": 4.5}, "mean_interband_ε2_from_800_to_2500_nm": 14}, "ground_state": {"method": "r²SCAN", "program": "dft", "energy_above_hull_meV_per_atom": 78, "magnetic_order": "none"}, "notes_on_the_results": {"notes": ["The free electrons' plasma energy is 4.57 eV (4.8 across c and 4.0 along c). The plasmon is given for light polarised across c, where the crystal conducts best. That polarisation's ε₁ first rises through zero at 1.02 eV, but with an ε₂ of 14 that is too damped to count as a plasmon. The lowest zero that is sharp, or has little loss, is the plasmon at 21.47 eV.", "Up to 8 eV, the mean ε₂ of the transitions between bands has a local peak of 27 at 2.8 eV. For light polarised across c, the ε₂ of the transitions between bands is already over 1 at 0.3 eV, the lowest energy that is looked at, so no onset is given. A clear window, in which it stays under 1 just above the plasmon, is looked for only where the plasmon lies under 5 eV.", "At 633 nm, depending on the polarisation, it reflects 54% across c and 51% along c, a contrast of 3 points.", "Between 0.5 and 5 eV, a small sphere of it in water absorbs with its most prominent peak at 1.08 eV, where its cross-section for each volume is 6.4 μm² per μm³ and ε is 2.4 + 13i for the polarisation that absorbs most. By 5 eV that cross-section has risen further, to 37. The sphere's plasmon needs ε₁ near −3.5 and a small ε₂.", "From 3.18 eV to 4.36 eV, ε₁ is negative for one polarisation and positive for another, and that is the widest of several such stretches. But to count as hyperbolic it has to be larger in size than ε₂ in both, and no such range is 0.05 eV wide. Within that stretch it comes nearest at 4.20 eV, where ε is −2.0 + 16i across c and 2.6 + 21i along c."]}, "run_times": {"this_property": ["r²SCAN single point with independent-particle optics (6 atoms, 726 k-points, 363-point k-mesh for the optics, 92 bands, k·p interpolation between the k-points): 34 s on 4 vCPUs (AMD EPYC)."]}}